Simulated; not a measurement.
{"film": "amorphous In–Ga–Zn oxide (In:Ga:Zn = 2:3:1)", "defect": "an oxygen vacancy", "series": "Oxygen vacancies in amorphous In–Ga–Zn oxide (In:Ga:Zn = 2:3:1), from site to site", "method": "Plane-wave PAW DFT in our DFT code, at the one k-point (¼, ¼, ¼) and at the film's own fixed lattice. r²SCAN found the structures, with the middle of a smooth cutoff at 330 eV in the searches and then at 540 eV. HSE06, DD-PBE0 and HISS are single points at those structures, at 510 eV. DD-PBE0 has 1/ε∞ = 0.282 of exact exchange, by the film's calculated ε∞, and HISS is a double range-separated hybrid. An even number of electrons was relaxed without spin, and then tested for a lower magnetic state in r²SCAN, but in the hybrids only at saddles with a narrow gap. \"HSE06, relaxed\" is no single point, but has each structure converged again in HSE06. At each charge DFT relaxed starting structures about the site, and for a full shell that stayed there a learned potential proposed more. The lowest form at the site was taken, which needn't be the lowest in the cell. Where hops were searched, it then settled, step by step, into any lower minimum that it reaches with its electrons kept, either over less than 0.2 eV or, if that minimum is no hop away, by a way no higher than its lowest hop. Values are for the settled form unless they say otherwise. A vacancy lies at that O site of the perfect film which is left over when all O are matched to those by the least movement, so it can move while trapped electrons stay on some of the same metals. An ionised one often settles at another site, and its main level then includes that move. Annealing, which wasn't done, would let an ionised one find lower sites and the glass close up further about it, and so raise its levels. A formation energy has the Fermi level at the conduction edge, counts O from ½O₂ and H from ½H₂ at rest, and has Kumagai and Oba's correction for a charge's images. A level (q/q′) is the Fermi level at which those charges tie. Levels are counted from the same method's conduction edge in the perfect cell, with its atoms at rest, so a negative one is in the gap and a positive one in the band. That edge is at Γ, from a 2×2×2 mesh. Electrons that spread over more than a quarter of the atoms are the band's, and give no value. Atoms' shares and charges, lengths and harmonic wavenumbers are r²SCAN's. A free energy adds the ideal gas and three modes for each atom that comes or goes, and no other change in the film's vibrations or edges. To see whether the glass itself had relaxed, each full shell's form was undone, with any missing O put back in the best of up to 25 holes. A form one hop away wasn't, and may include such a gain. It's the end of one of the lowest few hops, and others may end lower. In, Ga and Zn count as bonded to O within 2.65, 2.35 and 2.5 Å, and to H within 2.45, 2.2 and 2.25. A bond to O is broken or made if it passes that by 0.15 Å on both sides. Coordinates are in Å from the O, the vacant site, the H or the middle of two H.", "film's_making": "The film is modelled by 8 cubic, periodic and stoichiometric cells of 174 atoms, with no surface and no hydrogen of their own. A learned potential cooled each from a melt, at 10 K/ps from 1,900 to 700 K, at no pressure. r²SCAN relaxed the cells to zero pressure, though a cube keeps a shear stress of about 1 GPa, and aged them: it put a vacancy (neutral, and +2) or a proton at each O, or a hydride beside each metal atom, relaxed, undid that and relaxed again, and kept any form that was over 0.04 eV lower with no O–O or metal–metal bond. A wider search can still find lower ones. A sputtered or ALD film isn't made so, and its structure may differ.", "known_errors": "At 34 sites r²SCAN's search was repeated with twice the effort and another seed. Of their 60 forms, 49 kept their energy within 0.05 eV. Seven came out lower, by up to 0.4 eV (about 30% of r²SCAN's gap), and four higher, by up to 0.75. Forms in five compositions were relaxed again in cells eight times as large, in r²SCAN at the lower cutoff and with no new search. Some bare vacancies then gave their electrons to the band, and fell by 0.4 to 1.5 eV (30% of r²SCAN's gap or more), so the small cell can hold forms that a film wouldn't. They were all three neutral ones whose filled level lay within 0.3 eV of the conduction edge, three of 13 from there to 0.7, and seven of nine at +1 within 0.6, but none of 13 deeper forms. With electrons kept at the defect, 39 levels moved by 0.05 eV (root mean square; 4% of that gap), and 81 formation energies by 0.06, but 20 others, in which more than five atoms move over 0.5 Å, by 0.18 (15%). At the same structures, 16 r²SCAN levels differed in VASP by 0.04 eV, and 40 formation energies by 0.07 (root mean squares; 3 and 5% of the gap). From each method's conduction edge, 29 levels lay on average 0.57 eV higher in r²SCAN than in the RPA with G₀W₀'s edge, and 0.40 higher in HSE06 (19 and 14% of G₀W₀'s gap). DD-PBE0's and HISS's differed from the RPA's by 2 and 5% of it (root mean squares), though their gaps are 17% wider. Where the ionised vacancy barely stays at its site, how far it settles depends on the search. ", "lab_check": "We found no measured thermodynamic level or formation energy of this defect in an amorphous film, so those and their trends with composition are unchecked. In crystalline ZnO, each method makes the vacancy deep, with no stable +1 charge, as is observed. Its filled level's depth there was 32% (1.0 eV) less than its absorption peak's energy in HSE06, which misses our bar of 0.8 eV, and 9 to 11% less in DD-PBE0 and HISS. With no bar set, 53 neutral vacancies' filled levels in amorphous InGaZnO₄ were compared with the mean optical depths of states in two sorts of transistor, which were put down to vacancies only by comparison with DFT. On average HSE06's were 17 and 31% too shallow, DD-PBE0's 36 and 13% too deep, and HISS's within 15%. HSE06's gap of amorphous InGaZnO₄ is 21% under measured ones, and DD-PBE0's and HISS's are 8 to 9% over.", "cell": {"atoms": "In24 Ga36 Zn12 O102", "side_Å": 13.13, "film's_density_g/cm³": 5.81}, "site": "cell 6, site 116 (Ga2Zn), an O that was chosen at random, apart from its cell's others", "that_O_in_the_perfect_film": {"its_metals_(and_how_many_O_each_has)": "Ga at 1.82 Å (4 O), Ga at 1.84 Å (4 O), Zn at 2.04 Å (4 O)", "Bader_charge_e": -1.31, "electron's_potential_energy_over_the_mean_at_O_eV": -0.52, "atoms_within_3.5_Å_xyz": "O 0.00 0.00 0.00; Ga 1.42 -0.73 -0.88; Ga -1.04 -1.38 0.63; Zn -0.30 1.96 0.48; O -0.11 -2.18 1.98; O -2.78 -0.82 0.82; O 2.52 0.57 -1.55; O 0.09 2.79 -1.25; O 2.59 -1.62 0.44; O 1.15 -2.41 -1.57; O 0.66 2.28 2.17; O -2.12 1.97 1.49; O -1.68 -2.78 -0.36; Ga 1.75 -2.19 1.97"}, "cell's_gap_eV": {"r²SCAN": 1.62, "HSE06": 2.73, "DD-PBE0": 3.75, "HISS": 3.71, "HSE06, relaxed": 2.79}, "calculated_static_permittivity_in_the_correction": 12.9, "charges": [{"charge": "+2", "starting_structures": "25, of which 10 went to another place or bonding", "film's_change": {"furthest_move": "Ga by 1.80 Å", "move_over_0.5_Å": "1 Ga and 5 O", "bonds_broken": "2 In–O, 4 Ga–O and 1 Zn–O", "bonds_made": "4 Ga–O and 2 Zn–O"}, "atoms_within_3.5_Å_xyz": "Ga -0.81 -1.46 0.20; O 0.20 -1.24 -1.31; O -0.28 1.78 -1.31; Ga 0.64 0.30 -2.15; Zn -0.40 2.40 0.50; O -2.46 -0.62 0.51; O -0.04 -2.09 1.74; O 0.68 2.23 2.14; O 2.44 0.80 -1.90; O 2.71 -1.74 0.38; O -2.12 2.03 1.51; Ga 1.80 -2.24 1.85; O -1.76 -2.99 -0.26", "formation_energy_eV": {"r²SCAN": 3.68, "HSE06": 3.93, "DD-PBE0": 4.87, "HISS": 5.12, "HSE06, relaxed": 3.96}, "of_which_the_images'_correction_in_r²SCAN_eV": 0.42, "a_lower_form_one_hop_away": {"hop": "the vacancy moves", "barrier_in_r²SCAN_eV": 1.32, "formation_energy_eV": {"r²SCAN": 2.52, "HSE06": 2.83, "DD-PBE0": 3.74, "HISS": 3.91, "HSE06, relaxed": 2.9}}}, {"charge": "+1", "starting_structures": "3, of which 2 gave electrons to the conduction band", "trapped_electrons": "weren't traced to particular atoms", "film's_change": {"furthest_move": "Zn by 0.67 Å", "move_over_0.5_Å": "1 Zn", "bonds_made": "1 Zn–O"}, "formation_energy_eV": {"r²SCAN": 5.2, "HSE06": 5.4, "DD-PBE0": 5.9, "HISS": 6.2, "HSE06, relaxed": 5.42}, "of_which_the_images'_correction_in_r²SCAN_eV": 0.12}, {"charge": "0", "starting_structures": "24, of which 3 gave electrons to the conduction band", "trapped_electrons": {"in_a_bond_whose_level_is_mixed_with_r²SCAN's_highest_valence_state,_or_lies_under_it": "Ga with 3 O (and gains 0.60 e), Ga with 3 O (and gains 0.63 e)", "closest_of_those_metals": "Ga–Ga at 2.44 Å, against 2.96 in the perfect film"}, "film's_change": {"furthest_move": "Zn by 0.63 Å", "move_over_0.5_Å": "1 Zn", "bonds_made": "1 Zn–O"}, "atoms_within_3.5_Å_xyz": "Ga -0.82 -1.27 0.41; Ga 1.25 -0.82 -0.82; Zn -0.45 2.57 0.61; O -2.57 -0.66 0.66; O -0.13 -2.13 1.93; O 2.43 0.48 -1.49; O 0.07 2.81 -1.25; O 2.59 -1.67 0.43; O -1.63 -2.78 -0.35; O 1.20 -2.53 -1.64; O 0.65 2.29 2.21; O -2.14 2.08 1.52; Ga 1.73 -2.21 1.96; Zn 2.05 2.36 -1.48", "trapped_electrons'_Kohn–Sham_level_eV": {"HSE06": -2.44, "DD-PBE0": -3.39, "HISS": -3.14, "HSE06, relaxed": -2.44}, "formation_energy_eV": {"r²SCAN": 3.68, "HSE06": 3.59, "DD-PBE0": 3.65, "HISS": 3.99, "HSE06, relaxed": 3.58}}], "level_(+2/0)_from_the_conduction_edge_eV": {"r²SCAN": 0.0, "HSE06": -0.17, "DD-PBE0": -0.61, "HISS": -0.57, "HSE06, relaxed": -0.19}, "that_level_with_the_lower_forms_one_hop_away_eV": {"r²SCAN": 0.58, "HSE06": 0.38, "DD-PBE0": -0.04, "HISS": 0.04, "HSE06, relaxed": 0.34}, "stable_charge_at_the_conduction_edge,_before_any_hop": {"r²SCAN": "+2", "HSE06": "0", "DD-PBE0": "0", "HISS": "0", "HSE06, relaxed": "0"}, "those_methods_agree_on_it": false, "levels_with_every_charge_at_the_chosen_site_eV": {"(+2/+1)": {"r²SCAN": 1.52, "HSE06": 1.48, "DD-PBE0": 1.03, "HISS": 1.08, "HSE06, relaxed": 1.46}, "(+1/0)": {"r²SCAN": -1.52, "HSE06": -1.82, "DD-PBE0": -2.25, "HISS": -2.21, "HSE06, relaxed": -1.84}}, "correlation_energy_U_there,_the_second_electron's_level_less_the_first's_eV": {"r²SCAN": -3.04, "HSE06": -3.29, "DD-PBE0": -3.28, "HISS": -3.29, "HSE06, relaxed": -3.3}, "notes": ["At charge +2, the film doesn't go back once the defect is undone, but in r²SCAN stays 0.66 eV over where it began.", "In HSE06, HISS and relaxed HSE06, the other charge is the stable one after that hop."], "note_on_the_runs": "A run of rough relaxations has up to four, with the time of all and the steps of the longest.", "run_times": ["rough r²SCAN relaxations of a search, in our DFT code, 33 runs (173 to 174 atoms): 66 to 2,910 s each on 4 vCPUs (AMD EPYC, Intel Xeon).", "relaxations with a learned potential, and not DFT, 2 runs (173 atoms): 5 to 10 s each on one shared H100.", "r²SCAN relaxation and single point, in our DFT code, 5 runs (173 to 174 atoms): 164 to 1,204 s each on 8 vCPUs (AMD EPYC, Intel Xeon).", "single points in HSE06, DD-PBE0, HISS, with the search for lower states, in our DFT code, 4 runs (173 to 174 atoms): 56 to 162 s each on one H100.", "HSE06 relaxation and single point, in our DFT code, 4 runs (173 to 174 atoms): 24 to 68 s each on one H100.", "the molecule O₂ in each method, in our DFT code (2 atoms): 42 s on one H200.", "r²SCAN force constants by finite differences, in our DFT code (174 atoms): 239 s on 8 vCPUs (AMD EPYC).", "single points in r²SCAN, HSE06, DD-PBE0, HISS, with the search for lower states, in our DFT code (174 atoms): 141 s on one H100.", "single points in HSE06, with the search for lower states, in our DFT code (174 atoms): 43 s on one H100."]}